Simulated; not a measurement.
{"formula": "V2MoTe2Se4", "space_group": "P3m1", "property": "relaxed structure and formation energy", "method": {"name": "r²SCAN+rVV10", "program": "dft", "known_error": "On layered crystals in our tests, it missed measured formation enthalpies by 0.08 eV per atom and volumes by 1.9% on average. Its competing phases and elements may have used any of our builds. Put on one zero, their energies agreed within 0.13 meV per atom in nine of ten, but about one magnetic run in fifty ended in another state."}, "notes": ["A learned potential took the relaxation's first steps, and DFT finished it. No distortion of lower symmetry was looked for, except any that an order of spins or orbitals brings, so the crystal may be unstable against one.", "The values with spin–orbit coupling rest on a further run, with no atom moved and the spins started along c. All the others leave it out.", "The hull is built from a list of measured and predicted phases of these elements, in the same method. Most of those were relaxed by a learned potential and then loosely by DFT, which in a few left the potential's cell as it was.", "In our tests the cohesive energies of 22 transition metals missed by 0.4 eV per atom on average, and a compound carries its elements' errors in proportion.", "A label such as V1 counts that element's sites, in the structure's order.", "The formation energy is relative to bcc V, bcc Mo, trigonal Te and trigonal Se.", "Our list of phases has no other structure of this formula, so none was compared.", "Without a U, r²SCAN+rVV10 can turn an insulating sulfide or selenide with moments into a metal, as r²SCAN did GaV₄S₈ in our tests, though most such metals had no gap in HSE06 either.", "r²SCAN+rVV10 can give a metal moments that are too large, or that the real one lacks, and can choose the wrong order."], "caution": "Some of these results are doubtful; see the notes after them.", "structure": {"cell": {"a": 3.407, "c": 20.545}, "sites": [["V", "1a", 0, 0, 0], ["V", "1b", "1/3", "2/3", 0.3097], ["Mo", "1a", 0, 0, 0.6396], ["Te", "1b", "1/3", "2/3", 0.5495], ["Te", "1b", "1/3", "2/3", 0.7296], ["Se", "1a", 0, 0, 0.2336], ["Se", "1a", 0, 0, 0.3858], ["Se", "1b", "1/3", "2/3", 0.0762], ["Se", "1b", "1/3", "2/3", 0.9239]], "relaxed_in": "r²SCAN+rVV10", "before_relaxation": {"source": "a calculated one from the Alexandria database", "space_group": "P3m1", "cell": {"a": 3.414, "c": 22.149}, "sites": [["V", "1a", 0, 0, 0], ["V", "1b", "1/3", "2/3", 0.311], ["Mo", "1a", 0, 0, 0.6397], ["Te", "1b", "1/3", "2/3", 0.5551], ["Te", "1b", "1/3", "2/3", 0.7242], ["Se", "1a", 0, 0, 0.2397], ["Se", "1a", 0, 0, 0.3826], ["Se", "1b", "1/3", "2/3", 0.0714], ["Se", "1b", "1/3", "2/3", 0.9285]]}}, "values": {"formation_energy_eV_per_atom": -0.641, "energy_above_hull_meV_per_atom": 111, "cohesive_energy_eV_per_atom": 4.16, "band_gap_eV": 0.0, "states_at_fermi_level_per_eV_per_atom": 0.21, "unenhanced_sommerfeld_coefficient_mJ_per_K2_per_mol_of_atoms": 0.49, "density_g_per_cm3": 6.18, "volume_Å3_per_atom": 22.95, "magnetic_order": "ferrimagnetic", "kind_of_order_is_decided_in_this_method": false, "net_moment_μB_per_formula_unit": 0.01, "formation_energy_with_spin_orbit_eV_per_atom": -0.638, "band_gap_with_spin_orbit_eV": 0.0, "states_at_fermi_level_with_spin_orbit_per_eV_per_atom": 0.22, "dimensions_of_bonding": 2, "is_polar": true, "nearest_neighbours_Å": {"V–Se": 2.51, "Mo–Te": 2.7}, "neighbours": {"V1 and V2": "6 Se at 2.51 Å [VSe₆ trigonal prism]", "Mo": "6 Te at 2.70 Å [MoTe₆ trigonal prism]", "Te1 and Te2": "3 Mo at 2.70 Å", "Se1, Se2, Se3 and Se4": "3 V at 2.51 Å"}, "shortest_distances_of_other_pairs_Å": {"V–V": 3.41, "Mo–Mo": 3.41}, "lowest_mixture_of_other_formulas": [{"formula": "V3Se4", "space_group": "C2/m", "share_of_atoms": 0.389, "formation_energy_eV_per_atom": -1.055, "structure_is_from": "the Materials Project"}, {"formula": "MoSe2", "space_group": "R3m", "share_of_atoms": 0.333, "formation_energy_eV_per_atom": -0.754, "structure_is_from": "the Materials Project"}, {"formula": "VTe2", "space_group": "Pa-3", "share_of_atoms": 0.167, "formation_energy_eV_per_atom": -0.547, "structure_is_by_analogy": true}, {"formula": "Te", "share_of_atoms": 0.111}], "energy_above_that_mixture_meV_per_atom": 111}, "notes_on_the_results": {"notes": ["The states at the Fermi level are averaged over about 0.1 eV. Its bands overlap so little that this average may be what gives it most of them, so they and the Sommerfeld coefficient are only rough.", "Through its 6 Se, each V shares edges with 6 V. Through its 6 Te, Mo shares edges with 6 Mo.", "The strongest bonds, judged by their lengths, form layers, and the shortest contact between those is Se–Se at 3.79 Å.", "The magnetic order is undecided, since the lowest states are too close to rank with confidence. Its opposed V moments are equal, as in an antiferromagnet, and it counts as ferrimagnetic only because no symmetry relates their sites.", "Any gap is under 0.05 eV, as the valence and conduction bands touch or nearly do.", "With spin–orbit coupling it has no gap, as the valence and conduction bands, of both spins together, overlap by at least 0.06 eV. Without it there is none, as they touch."]}, "run_times": {"relaxation_and_ground_state": ["The learned potential PET-OMat, first guess at the structure, which DFT may not use (9 atoms): 8 s on 4 vCPUs (Intel Xeon).", "r²SCAN+rVV10 single point, 6 runs (9 atoms): from 10 s (49 k-points, spin-polarised) to 16 s (200 k-points, spin-polarised, light settings) on 4 vCPUs (AMD EPYC), summing to 78 s.", "r²SCAN+rVV10 single point, 14 runs (spin-polarised, light settings): from 10 s (9 atoms, 288 k-points) to 2.0 min (36 atoms, 72 k-points) on 16 vCPUs, summing to 12 min.", "r²SCAN+rVV10 relaxation, 7 runs (spin-polarised): from 14 s (9 atoms, 450 k-points, 2 steps) to 44 s (9 atoms, 242 k-points, 4 steps) on 16 vCPUs (AMD EPYC), summing to 3.0 min.", "r²SCAN+rVV10 single point with band energies, 3 runs (9 atoms, 450 k-points, spin-polarised): from 20 s (bands at 13 k-points) to 75 s (bands at 352 k-points) on 16 vCPUs (AMD EPYC), summing to 2.6 min.", "r²SCAN+rVV10 single point with density of states (9 atoms, 144 k-points, 1,152-point k-mesh for the density of states, spin-polarised): 47 s on 16 vCPUs (AMD EPYC).", "r²SCAN+rVV10+SOC single point with density of states (9 atoms, 144 k-points, 1,152-point k-mesh for the density of states): 58 s on 16 vCPUs (AMD EPYC).", "r²SCAN+rVV10+SOC single point with band energies (9 atoms, 144 k-points, bands at 11 k-points): 22 s on 16 vCPUs (AMD EPYC).", "Together these used 5.3 vCPU-hours."]}}